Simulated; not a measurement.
{"formula": "RbMnAtO6", "space_group": "P312", "property": "electric field gradients and quadrupole couplings", "method": {"name": "r²SCAN", "program": "dft", "known_error": "In our tests on 74 crystals, none a known magnet or with a U, 83 quadrupole couplings lay typically 10% from the measured ones, but small ones can be far off, and in four salts with nearly degenerate d orbitals Fe's Mössbauer splittings were mostly 1.6 to 3 times too large."}, "notes": ["The gradients are for atoms at rest. Vzz is the tensor's principal value of largest size. A coupling is the size of eQVzz/h, for the isotope's tabulated quadrupole moment Q (Stone, IAEA, INDC(NDS)-0833, 2021).", "Spin–orbit coupling is left out, which can move the gradients at and beside At. In our tests it moved some heavy elements' by next to nothing, and Bi's in Bi₂Se₃ by over half.", "We haven't compared a gradient at At with measurement, so the known error doesn't cover it.", "The gradients are those of the magnetic state, whose order, uneven filling of the orbitals or slight distortion can give a site a gradient or an asymmetry that the structure's symmetry forbids. Where it makes a site's atoms differ, the largest is given. An NQR line leaves out the hyperfine field of that order, which would split it.", "The remaining notes are on the crystal's structure and ground state.", "Nearly all the compounds of At from which the hull is built are copies of like elements' compounds, so a missing competing phase is likelier than usual.", "Spin–orbit coupling, left out unless a result names it, is strong in At. In our r²SCAN tests it raised four astatides' formation energies by 0.2 eV per At atom, lowered KAtF₄'s by as much, and narrowed the astatides' gaps by up to 0.9 eV.", "r²SCAN can choose the wrong magnetic order, or give one to a crystal that really has none."], "caution": "The crystal's structure or ground state is in some doubt; see the notes after the results.", "values": {"sites": {"Rb": {"Vzz_1e21_V_per_m2": -6.66, "asymmetry": 0.0, "isotope": "87Rb", "quadrupole_coupling_size_MHz": 21.5, "highest_NQR_line_MHz": 10.7}, "Mn": {"Vzz_1e21_V_per_m2": 0.94, "asymmetry": 0.05, "Vzz_axis": "along c", "isotope": "55Mn", "quadrupole_coupling_size_MHz": 7.51, "highest_NQR_line_MHz": 2.25}, "At": {"Vzz_1e21_V_per_m2": 8.57, "asymmetry": 0.08}, "O": {"Vzz_1e21_V_per_m2": 12.4, "asymmetry": 0.7, "isotope": "17O", "quadrupole_coupling_size_MHz": 7.67, "highest_NQR_line_MHz": 2.13}}}, "structure": {"cell": {"a": 5.182, "c": 6.407}, "sites": [["Rb", "1a", 0, 0, 0], ["Mn", "1d", "1/3", "2/3", 0.5], ["At", "1f", "2/3", "1/3", 0.5], ["O", "6l", 0.3733, -0.0167, 0.6716]], "relaxed_in": "r²SCAN", "starting_structure": "a guess, made by putting other elements into another crystal's structure, with its cell estimated from like compounds, by learned potentials and a fit to DFT's volumes"}, "ground_state": {"method": "r²SCAN", "program": "dft", "energy_above_hull_meV_per_atom": 126, "magnetic_order": "antiferromagnetic"}, "notes_on_the_results": {"notes": ["By Löwdin's projections, Mn's d orbitals hold 5.01 electrons, and dxy + dx²−y² − (dxz + dyz)/2 − dz² is +0.05, with z along the axis of Vzz. These counts move charge from anions to cations, so they compare only between sites with like neighbours, and to about 0.03 electron. A positive imbalance makes Vzz more positive, but uneven p orbitals, which aren't counted, often outweigh it.", "The remaining notes are on the crystal's structure and ground state.", "A non-collinear magnetic order, of which none was calculated, is likely to be lower.", "Without a U, the gap in r²SCAN of a compound with moments on an open d shell can be several times too narrow."]}, "run_times": {"this_property": ["r²SCAN single point with electric field gradients (18 atoms, 192 k-points, spin-polarised): 64 s on 16 vCPUs (Intel Xeon).", "r²SCAN single point (18 atoms, 192 k-points, spin-polarised): 69 s on 16 vCPUs (Intel Xeon).", "Together these used 35 vCPU-minutes."]}}